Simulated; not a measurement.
{"formula": "CsAgLaBr5", "space_group": "C2/c", "property": "band gap", "method": {"name": "HSE06, without phonons or spin–orbit coupling, but for the values that name the coupling", "program": "dft"}, "structure": {"cell": {"a": 9.297, "b": 12.946, "c": 10.72, "beta": 108.12}, "sites": [["Cs", "4e", 0, 0.3637, 0.25], ["Ag", "4e", 0, 0.6765, 0.25], ["La", "4a", 0, 0, 0], ["Br", "4e", 0, 0.0905, 0.25], ["Br", "8f", 0.1171, 0.2031, 0.6019], ["Br", "8f", 0.1882, 0.4262, 0.958]], "relaxed_in": "r²SCAN+rVV10", "starting_structure": "a calculated one from the Alexandria database"}, "values": {"band_gap_eV": 4.3, "gap_type": "direct", "valence_top_at": "Γ", "conduction_bottom_at": "Γ", "least_direct_gap_eV": 4.3, "band_gap_with_spin_orbit_eV": 4.22}, "ground_state": {"method": "r²SCAN+rVV10", "program": "dft", "energy_above_hull_meV_per_atom": 86, "band_gap_eV": 3.53, "magnetic_order": "none"}, "notes_on_the_results": {"notes": ["The gap with spin–orbit coupling is HSE06's, less the 0.08 eV that the coupling takes from the gap in r²SCAN on this structure."], "on_the_method": {"known_error": "In our tests on ten ionic halides to which it gave 4 to 6 eV, HSE06 was 1.1 to 2.6 eV narrower than the measured band gap."}}, "run_times": {"this_property": ["HSE06 single point with band energies (16 atoms, 12 k-points, bands at 4 k-points): 39 s on 16 vCPUs (Intel Xeon).", "r²SCAN single point (16 atoms, 18 k-points): 10 s on 4 vCPUs (Intel Xeon).", "r²SCAN single point (16 atoms, 63 k-points): 17 s on 16 vCPUs (Intel Xeon).", "r²SCAN single point with band energies (16 atoms, 18 k-points, bands at 52 k-points): 21 s on 16 vCPUs (Intel Xeon).", "r²SCAN single point with band energies (16 atoms, 18 k-points, bands at 5 k-points): 15 s on 4 vCPUs (Intel Xeon).", "r²SCAN+SOC single point with band energies (16 atoms, 18 k-points, with a search for the band edges over many further k-points): 36 s on 16 vCPUs (Intel Xeon).", "Together these used 32 vCPU-minutes.", "Of these, the runs added for a study of the band edges with spin–orbit coupling (methods run: r²SCAN, r²SCAN+SOC) used 21 vCPU-minutes.", "A calculation may also rest on runs that weren't added for it."]}}